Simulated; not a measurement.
{"series": "O K edges: added H atoms in amorphous In–Ga–Zn oxides in which Zn is 1/5 of the cations", "what_changes": "how much of the rest is Ga, in place of In, and the rate of cooling where the members' names differ in it", "about": "These values are gathered from the members' own records, and the series may have further members that aren't given here. A pair of members is compared in the methods that have both. The methods disagree on it if two put it in opposite orders, each by more than any stated margin, and it's otherwise too close to tell if one is within that margin. Signs are counted likewise. A percentage is null where the mean size is within the margin. Agreement between methods doesn't show that they're right.", "quantities": [{"quantity": "the mean over a film of the change from the perfect film in the edge of a hydroxyl's O at charge +1, in eV", "methods_and_checks": ["Plane-wave PAW DFT in VASP 6.6.1, with the potentials In_d, Ga_d_GW, Zn, O and H, at 450 eV, in a periodic amorphous cell of about 72 metal atoms, made self-consistent at the one k-point (¼, ¼, ¼). Each run begins with a rough one in PBEsol, which in a charged cell gives a BRMIX warning, as it starts from neutral atoms. Every run is a single point at a structure that r²SCAN relaxed in our DFT code, in a cell that a learned potential had quenched. A defect's structure is a minimum from a search about one site. It needn't be the lowest there, nor its charge the stable one. The cell has one defect for about 100 O, and a uniform background cancels any charge. Its O are matched to the perfect film's by the least movement, which also names any vacant site, and a distance from the defect is from the nearest of that site and its H. The O K edge is the absorption of X-rays by one O's 1s electron, in the dipole approximation, as the mean of three polarisations. The cell is made self-consistent, without spin, with a whole 1s electron or half of one taken from that O and from the cell, in the meta-GGA r²SCAN or LAK. With that density held, the empty levels are found at four special k-points. A line's energy is its level, plus the cost in total energy of the whole hole in the same functional, plus one constant for each method, which puts crystalline ZnO's highest peak at 537.6 eV, the median of seven published spectra, which span 1.1 eV. Lines are Gaussians, 1 eV wide at half height, and there are no vibrations or excitations of a second electron. Everything is for 528 to 548 eV. The edge is where the cross-section first reaches 0.25 Mb, the mean energy is weighted by it, and a peak is a maximum that stands out by 3% of the highest. An initial-state shift is the depth of r²SCAN's 1s level with no hole, less the mean in the perfect cell. For that, the levels of the half of the atoms that lie furthest from the defect are aligned with the perfect cell's. The O is the hydroxyl's, or at a vacancy the one within 4 Å whose level the vacancy changes most, up or down. It's compared with the O at the same site of the perfect film. A film's spectrum would be the mean over all its O. The initial-state shifts aren't corrected for the charged defect's periodic images or background. In, Ga and Zn count as bonded to O within 2.65, 2.35 and 2.5 Å, and to H within 2.45, 2.2 and 2.25, and H to O within 1.3. At three sites in r²SCAN with a whole hole, a 3×3×3 mesh in place of the four k-points changed the cross-section by 1% on average, and moved the edge and peaks by at most 0.1 eV, though a faint peak can come or go. No larger cell was tried, and no second code has repeated a spectrum. Six measured peaks of crystalline β-Ga₂O₃, In₂O₃ and Mg(OH)₂ were compared with our nearest ones. On the scale that we had fixed beforehand, from the highest peaks of ZnO and MgO, r²SCAN's with a whole hole were 1.0 eV off on average, or 30% of the peaks' spacing, which misses our bar of 15%. That matched different peaks of MgO, so after seeing the spectra we set the scale here on ZnO alone. On it the miss is 0.5 eV (15%) with a whole hole in either functional, which is no fresh test. Half a hole does as well on the oxides, but gives no separate first peak in the hydroxide. The heights weren't checked, and we found no measured spectrum of a film like these or of a defect. Sites with no such form, which can be most of them, give no value. Two sites that lead to one form count once, and a quantity is over those that have it in all its methods. The methods share their atoms, so they can agree on a difference that is only the sample's scatter."], "members": [{"member": "In:Ga:Zn = 3:1:1, cooled at 10 K/ps", "note": "Over 32 values, with a standard error of about 0.06. In 3, the form lies over another that a wider search found at its site. In 5, the form leaves a lasting rearrangement of the film. In 1, the form relaxes to another structure in HSE06.", "r²SCAN, whole hole": 1.9, "r²SCAN, half a hole": 2.07, "LAK, whole hole": 1.98}, {"member": "In:Ga:Zn = 2:2:1, cooled at 10 K/ps", "note": "Over 33 values, with a standard error of about 0.08. In 10, the form leaves a lasting rearrangement of the film. In 3, the form lies over another that a wider search found at its site.", "r²SCAN, whole hole": 1.82, "r²SCAN, half a hole": 1.97, "LAK, whole hole": 1.91}], "agreement": {"margin": 0.11, "all methods": {"on_each_member's_sign": {"agree": 2, "disagree": 0}, "on_each_pair's_order": {"agree": 0, "disagree": 0, "too_close_to_tell": 1}}, "r²SCAN, half a hole against r²SCAN, whole hole": {"on_each_member's_sign": {"agree": 2, "disagree": 0}, "on_each_pair's_order": {"agree": 0, "disagree": 0, "too_close_to_tell": 1}, "mean_difference": 0.16, "mean_absolute_difference_as_percent_of_the_mean_size": 8.6, "mean_absolute_difference_in_changes_between_members_as_percent_of_their_mean_size": null}, "LAK, whole hole against r²SCAN, whole hole": {"on_each_member's_sign": {"agree": 2, "disagree": 0}, "on_each_pair's_order": {"agree": 0, "disagree": 0, "too_close_to_tell": 1}, "mean_difference": 0.085, "mean_absolute_difference_as_percent_of_the_mean_size": 4.6, "mean_absolute_difference_in_changes_between_members_as_percent_of_their_mean_size": null}}}, {"quantity": "the mean over a film of the change from the perfect film in the mean energy of a hydroxyl's O at charge +1, in eV", "methods_and_checks": ["Plane-wave PAW DFT in VASP 6.6.1, with the potentials In_d, Ga_d_GW, Zn, O and H, at 450 eV, in a periodic amorphous cell of about 72 metal atoms, made self-consistent at the one k-point (¼, ¼, ¼). Each run begins with a rough one in PBEsol, which in a charged cell gives a BRMIX warning, as it starts from neutral atoms. Every run is a single point at a structure that r²SCAN relaxed in our DFT code, in a cell that a learned potential had quenched. A defect's structure is a minimum from a search about one site. It needn't be the lowest there, nor its charge the stable one. The cell has one defect for about 100 O, and a uniform background cancels any charge. Its O are matched to the perfect film's by the least movement, which also names any vacant site, and a distance from the defect is from the nearest of that site and its H. The O K edge is the absorption of X-rays by one O's 1s electron, in the dipole approximation, as the mean of three polarisations. The cell is made self-consistent, without spin, with a whole 1s electron or half of one taken from that O and from the cell, in the meta-GGA r²SCAN or LAK. With that density held, the empty levels are found at four special k-points. A line's energy is its level, plus the cost in total energy of the whole hole in the same functional, plus one constant for each method, which puts crystalline ZnO's highest peak at 537.6 eV, the median of seven published spectra, which span 1.1 eV. Lines are Gaussians, 1 eV wide at half height, and there are no vibrations or excitations of a second electron. Everything is for 528 to 548 eV. The edge is where the cross-section first reaches 0.25 Mb, the mean energy is weighted by it, and a peak is a maximum that stands out by 3% of the highest. An initial-state shift is the depth of r²SCAN's 1s level with no hole, less the mean in the perfect cell. For that, the levels of the half of the atoms that lie furthest from the defect are aligned with the perfect cell's. The O is the hydroxyl's, or at a vacancy the one within 4 Å whose level the vacancy changes most, up or down. It's compared with the O at the same site of the perfect film. A film's spectrum would be the mean over all its O. The initial-state shifts aren't corrected for the charged defect's periodic images or background. In, Ga and Zn count as bonded to O within 2.65, 2.35 and 2.5 Å, and to H within 2.45, 2.2 and 2.25, and H to O within 1.3. At three sites in r²SCAN with a whole hole, a 3×3×3 mesh in place of the four k-points changed the cross-section by 1% on average, and moved the edge and peaks by at most 0.1 eV, though a faint peak can come or go. No larger cell was tried, and no second code has repeated a spectrum. Six measured peaks of crystalline β-Ga₂O₃, In₂O₃ and Mg(OH)₂ were compared with our nearest ones. On the scale that we had fixed beforehand, from the highest peaks of ZnO and MgO, r²SCAN's with a whole hole were 1.0 eV off on average, or 30% of the peaks' spacing, which misses our bar of 15%. That matched different peaks of MgO, so after seeing the spectra we set the scale here on ZnO alone. On it the miss is 0.5 eV (15%) with a whole hole in either functional, which is no fresh test. Half a hole does as well on the oxides, but gives no separate first peak in the hydroxide. The heights weren't checked, and we found no measured spectrum of a film like these or of a defect. Sites with no such form, which can be most of them, give no value. Two sites that lead to one form count once, and a quantity is over those that have it in all its methods. The methods share their atoms, so they can agree on a difference that is only the sample's scatter."], "members": [{"member": "In:Ga:Zn = 3:1:1, cooled at 10 K/ps", "note": "Over 32 values, with a standard error of about 0.04. In 3, the form lies over another that a wider search found at its site. In 5, the form leaves a lasting rearrangement of the film. In 1, the form relaxes to another structure in HSE06.", "r²SCAN, whole hole": 0.98, "r²SCAN, half a hole": 1.45, "LAK, whole hole": 1.0}, {"member": "In:Ga:Zn = 2:2:1, cooled at 10 K/ps", "note": "Over 33 values, with a standard error of about 0.03. In 10, the form leaves a lasting rearrangement of the film. In 3, the form lies over another that a wider search found at its site.", "r²SCAN, whole hole": 0.93, "r²SCAN, half a hole": 1.36, "LAK, whole hole": 0.95}], "agreement": {"margin": 0.05, "all methods": {"on_each_member's_sign": {"agree": 2, "disagree": 0}, "on_each_pair's_order": {"agree": 0, "disagree": 0, "too_close_to_tell": 1}}, "r²SCAN, half a hole against r²SCAN, whole hole": {"on_each_member's_sign": {"agree": 2, "disagree": 0}, "on_each_pair's_order": {"agree": 0, "disagree": 0, "too_close_to_tell": 1}, "mean_difference": 0.45, "mean_absolute_difference_as_percent_of_the_mean_size": 47.1, "mean_absolute_difference_in_changes_between_members_as_percent_of_their_mean_size": null}, "LAK, whole hole against r²SCAN, whole hole": {"on_each_member's_sign": {"agree": 2, "disagree": 0}, "on_each_pair's_order": {"agree": 0, "disagree": 0, "too_close_to_tell": 1}, "mean_difference": 0.02, "mean_absolute_difference_as_percent_of_the_mean_size": 2.1, "mean_absolute_difference_in_changes_between_members_as_percent_of_their_mean_size": null}}}, {"quantity": "the mean over a film of the edge of a hydroxyl's O at charge +1, in eV", "methods_and_checks": ["Plane-wave PAW DFT in VASP 6.6.1, with the potentials In_d, Ga_d_GW, Zn, O and H, at 450 eV, in a periodic amorphous cell of about 72 metal atoms, made self-consistent at the one k-point (¼, ¼, ¼). Each run begins with a rough one in PBEsol, which in a charged cell gives a BRMIX warning, as it starts from neutral atoms. Every run is a single point at a structure that r²SCAN relaxed in our DFT code, in a cell that a learned potential had quenched. A defect's structure is a minimum from a search about one site. It needn't be the lowest there, nor its charge the stable one. The cell has one defect for about 100 O, and a uniform background cancels any charge. Its O are matched to the perfect film's by the least movement, which also names any vacant site, and a distance from the defect is from the nearest of that site and its H. The O K edge is the absorption of X-rays by one O's 1s electron, in the dipole approximation, as the mean of three polarisations. The cell is made self-consistent, without spin, with a whole 1s electron or half of one taken from that O and from the cell, in the meta-GGA r²SCAN or LAK. With that density held, the empty levels are found at four special k-points. A line's energy is its level, plus the cost in total energy of the whole hole in the same functional, plus one constant for each method, which puts crystalline ZnO's highest peak at 537.6 eV, the median of seven published spectra, which span 1.1 eV. Lines are Gaussians, 1 eV wide at half height, and there are no vibrations or excitations of a second electron. Everything is for 528 to 548 eV. The edge is where the cross-section first reaches 0.25 Mb, the mean energy is weighted by it, and a peak is a maximum that stands out by 3% of the highest. An initial-state shift is the depth of r²SCAN's 1s level with no hole, less the mean in the perfect cell. For that, the levels of the half of the atoms that lie furthest from the defect are aligned with the perfect cell's. The O is the hydroxyl's, or at a vacancy the one within 4 Å whose level the vacancy changes most, up or down. It's compared with the O at the same site of the perfect film. A film's spectrum would be the mean over all its O. The initial-state shifts aren't corrected for the charged defect's periodic images or background. In, Ga and Zn count as bonded to O within 2.65, 2.35 and 2.5 Å, and to H within 2.45, 2.2 and 2.25, and H to O within 1.3. At three sites in r²SCAN with a whole hole, a 3×3×3 mesh in place of the four k-points changed the cross-section by 1% on average, and moved the edge and peaks by at most 0.1 eV, though a faint peak can come or go. No larger cell was tried, and no second code has repeated a spectrum. Six measured peaks of crystalline β-Ga₂O₃, In₂O₃ and Mg(OH)₂ were compared with our nearest ones. On the scale that we had fixed beforehand, from the highest peaks of ZnO and MgO, r²SCAN's with a whole hole were 1.0 eV off on average, or 30% of the peaks' spacing, which misses our bar of 15%. That matched different peaks of MgO, so after seeing the spectra we set the scale here on ZnO alone. On it the miss is 0.5 eV (15%) with a whole hole in either functional, which is no fresh test. Half a hole does as well on the oxides, but gives no separate first peak in the hydroxide. The heights weren't checked, and we found no measured spectrum of a film like these or of a defect. Sites with no such form, which can be most of them, give no value. Two sites that lead to one form count once, and a quantity is over those that have it in all its methods. The methods share their atoms, so they can agree on a difference that is only the sample's scatter."], "members": [{"member": "In:Ga:Zn = 3:1:1, cooled at 10 K/ps", "note": "Over 32 values, with a standard error of about 0.07. In 3, the form lies over another that a wider search found at its site. In 5, the form leaves a lasting rearrangement of the film. In 1, the form relaxes to another structure in HSE06.", "r²SCAN, whole hole": 533.3, "r²SCAN, half a hole": 533.34, "LAK, whole hole": 533.33}, {"member": "In:Ga:Zn = 2:2:1, cooled at 10 K/ps", "note": "Over 33 values, with a standard error of about 0.09. In 10, the form leaves a lasting rearrangement of the film. In 3, the form lies over another that a wider search found at its site.", "r²SCAN, whole hole": 533.54, "r²SCAN, half a hole": 533.63, "LAK, whole hole": 533.59}], "agreement": {"margin": 0.13, "all methods": {"on_each_member's_sign": {"agree": 2, "disagree": 0}, "on_each_pair's_order": {"agree": 1, "disagree": 0}}, "r²SCAN, half a hole against r²SCAN, whole hole": {"on_each_member's_sign": {"agree": 2, "disagree": 0}, "on_each_pair's_order": {"agree": 1, "disagree": 0}, "mean_difference": 0.065, "mean_absolute_difference_as_percent_of_the_mean_size": 0.0, "mean_absolute_difference_in_changes_between_members_as_percent_of_their_mean_size": 20.8}, "LAK, whole hole against r²SCAN, whole hole": {"on_each_member's_sign": {"agree": 2, "disagree": 0}, "on_each_pair's_order": {"agree": 1, "disagree": 0}, "mean_difference": 0.04, "mean_absolute_difference_as_percent_of_the_mean_size": 0.0, "mean_absolute_difference_in_changes_between_members_as_percent_of_their_mean_size": 8.3}}}, {"quantity": "the mean over a film of the mean energy of a hydroxyl's O at charge +1, in eV", "methods_and_checks": ["Plane-wave PAW DFT in VASP 6.6.1, with the potentials In_d, Ga_d_GW, Zn, O and H, at 450 eV, in a periodic amorphous cell of about 72 metal atoms, made self-consistent at the one k-point (¼, ¼, ¼). Each run begins with a rough one in PBEsol, which in a charged cell gives a BRMIX warning, as it starts from neutral atoms. Every run is a single point at a structure that r²SCAN relaxed in our DFT code, in a cell that a learned potential had quenched. A defect's structure is a minimum from a search about one site. It needn't be the lowest there, nor its charge the stable one. The cell has one defect for about 100 O, and a uniform background cancels any charge. Its O are matched to the perfect film's by the least movement, which also names any vacant site, and a distance from the defect is from the nearest of that site and its H. The O K edge is the absorption of X-rays by one O's 1s electron, in the dipole approximation, as the mean of three polarisations. The cell is made self-consistent, without spin, with a whole 1s electron or half of one taken from that O and from the cell, in the meta-GGA r²SCAN or LAK. With that density held, the empty levels are found at four special k-points. A line's energy is its level, plus the cost in total energy of the whole hole in the same functional, plus one constant for each method, which puts crystalline ZnO's highest peak at 537.6 eV, the median of seven published spectra, which span 1.1 eV. Lines are Gaussians, 1 eV wide at half height, and there are no vibrations or excitations of a second electron. Everything is for 528 to 548 eV. The edge is where the cross-section first reaches 0.25 Mb, the mean energy is weighted by it, and a peak is a maximum that stands out by 3% of the highest. An initial-state shift is the depth of r²SCAN's 1s level with no hole, less the mean in the perfect cell. For that, the levels of the half of the atoms that lie furthest from the defect are aligned with the perfect cell's. The O is the hydroxyl's, or at a vacancy the one within 4 Å whose level the vacancy changes most, up or down. It's compared with the O at the same site of the perfect film. A film's spectrum would be the mean over all its O. The initial-state shifts aren't corrected for the charged defect's periodic images or background. In, Ga and Zn count as bonded to O within 2.65, 2.35 and 2.5 Å, and to H within 2.45, 2.2 and 2.25, and H to O within 1.3. At three sites in r²SCAN with a whole hole, a 3×3×3 mesh in place of the four k-points changed the cross-section by 1% on average, and moved the edge and peaks by at most 0.1 eV, though a faint peak can come or go. No larger cell was tried, and no second code has repeated a spectrum. Six measured peaks of crystalline β-Ga₂O₃, In₂O₃ and Mg(OH)₂ were compared with our nearest ones. On the scale that we had fixed beforehand, from the highest peaks of ZnO and MgO, r²SCAN's with a whole hole were 1.0 eV off on average, or 30% of the peaks' spacing, which misses our bar of 15%. That matched different peaks of MgO, so after seeing the spectra we set the scale here on ZnO alone. On it the miss is 0.5 eV (15%) with a whole hole in either functional, which is no fresh test. Half a hole does as well on the oxides, but gives no separate first peak in the hydroxide. The heights weren't checked, and we found no measured spectrum of a film like these or of a defect. Sites with no such form, which can be most of them, give no value. Two sites that lead to one form count once, and a quantity is over those that have it in all its methods. The methods share their atoms, so they can agree on a difference that is only the sample's scatter."], "members": [{"member": "In:Ga:Zn = 3:1:1, cooled at 10 K/ps", "note": "Over 32 values, with a standard error of about 0.05. In 3, the form lies over another that a wider search found at its site. In 5, the form leaves a lasting rearrangement of the film. In 1, the form relaxes to another structure in HSE06.", "r²SCAN, whole hole": 539.33, "r²SCAN, half a hole": 539.96, "LAK, whole hole": 539.32}, {"member": "In:Ga:Zn = 2:2:1, cooled at 10 K/ps", "note": "Over 33 values, with a standard error of about 0.05. In 10, the form leaves a lasting rearrangement of the film. In 3, the form lies over another that a wider search found at its site.", "r²SCAN, whole hole": 539.44, "r²SCAN, half a hole": 540.13, "LAK, whole hole": 539.44}], "agreement": {"margin": 0.07, "all methods": {"on_each_member's_sign": {"agree": 2, "disagree": 0}, "on_each_pair's_order": {"agree": 1, "disagree": 0}}, "r²SCAN, half a hole against r²SCAN, whole hole": {"on_each_member's_sign": {"agree": 2, "disagree": 0}, "on_each_pair's_order": {"agree": 1, "disagree": 0}, "mean_difference": 0.66, "mean_absolute_difference_as_percent_of_the_mean_size": 0.1, "mean_absolute_difference_in_changes_between_members_as_percent_of_their_mean_size": 54.5}, "LAK, whole hole against r²SCAN, whole hole": {"on_each_member's_sign": {"agree": 2, "disagree": 0}, "on_each_pair's_order": {"agree": 1, "disagree": 0}, "mean_difference": -0.005, "mean_absolute_difference_as_percent_of_the_mean_size": 0.0, "mean_absolute_difference_in_changes_between_members_as_percent_of_their_mean_size": 9.1}}}]}